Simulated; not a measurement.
{"formula": "Pb2O3", "space_group": "P2_1/c", "property": "elastic stiffness", "method": {"name": "r²SCAN, from the stresses under strains of about 1% with the atoms relaxed, at 0 K", "program": "dft", "known_error": "In our tests of r²SCAN on semiconductors and insulators without moments, the bulk modulus was typically 6% from the measured one (167 crystals), and the shear modulus 4%, mostly too high (57)."}, "notes": ["The constants are the independent ones, in Voigt's notation, with x along a and y in the plane of a and b.", "The first three moduli are a polycrystal's, as Hill's means of Reuss's and Voigt's bounds, and they give the sound speeds and the Debye temperature. The hydrostatic bulk modulus is a single crystal's, in the limit of zero pressure. The minimum conductivity is Cahill's estimate of what vibrations alone would carry in the same solid fully disordered, at high temperature, and isn't the crystal's.", "An elastically stable crystal can still have unstable vibrations.", "The values leave out spin–orbit coupling.", "The remaining notes are on the crystal's structure and ground state.", "The gap in r²SCAN is typically 20 to 30% too narrow, by our tests."], "caution": "The crystal's structure or ground state is in some doubt; see the notes after the results.", "values": {"bulk_modulus_GPa": 77.6, "shear_modulus_GPa": 37.1, "young_modulus_GPa": 96.0, "poisson_ratio": 0.29, "elastically_stable": true, "elastic_constants_GPa": {"C11": 144, "C12": 51.0, "C13": 43.4, "C22": 150, "C23": 52.0, "C33": 117, "C44": 47.8, "C55": 29.3, "C66": 27.7, "C15": -9.7, "C25": 6.0, "C35": 0.4, "C46": 4.1}, "density_g_per_cm3": 9.82, "hydrostatic_bulk_modulus_GPa": 77.0, "bulk_modulus_bounds_GPa": [77.0, 78.2], "shear_modulus_bounds_GPa": [35.6, 38.6], "universal_anisotropy_index": 0.45, "bulk_over_shear_modulus": 2.09, "young_moduli_along_x_y_z_GPa": [116, 117, 94.0], "linear_compressibilities_along_x_y_z_per_TPa": [4.15, 3.31, 5.52], "longitudinal_sound_speed_km_per_s": 3.6, "transverse_sound_speed_km_per_s": 1.94, "mean_sound_speed_km_per_s": 2.17, "debye_temperature_K": 258, "minimum_lattice_thermal_conductivity_W_per_m_K": 0.67}, "measured": ["Measured: density 10.05 g/cm³ (monoclinic).", "Measured: density 10.05 g/cm³ (298 K)."], "structure": {"cell": {"a": 7.603, "b": 5.672, "c": 7.878, "beta": 113.01}, "sites": [["Pb", "4e", 0.0872, 0.2457, 0.1165], ["Pb", "4e", 0.3876, 0.7421, 0.8498], ["O", "4e", 0.063, 0.0695, 0.3584], ["O", "4e", 0.1906, 0.5899, 0.5511], ["O", "4e", 0.3677, 0.1271, 0.762]], "relaxed_in": "r²SCAN", "starting_structure": "a calculated one from the Materials Project"}, "ground_state": {"method": "r²SCAN", "program": "dft", "energy_above_hull_meV_per_atom": 9, "magnetic_order": "none"}, "notes_on_the_results": {"notes": ["The remaining notes are on the crystal's structure and ground state.", "Learned potentials relaxed some other structures of this formula and put them higher, and DFT didn't calculate them, so one may still be lower."]}, "run_times": {"this_property": ["r²SCAN relaxation in a fixed cell for the elastic constants, 9 runs (20 atoms, 60 k-points): from 26 s (6 steps) to 2.0 min (8 steps) on 16 vCPUs, summing to 9.6 min."]}}